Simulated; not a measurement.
{"formula": "V4O9", "space_group": "Cmmm", "property": "refractive index and optical absorption", "method": {"name": "r²SCAN+U by independent particles, moved to HSE06's gap, without excitons, local fields, phonons or spin–orbit coupling", "program": "dft", "known_error": "We have no test on magnets, and in our tests on 54 other crystals with direct gaps over 1.2 eV, it missed the refractive index measured below the gap by 3% on average."}, "notes": ["HSE06 can hold up moments and open a false gap in a compound that is really a metal, as many with one d electron or a mixed valence are.", "The onsets share the error of HSE06's gap. In our tests on seven magnetic oxides of Ti or V, HSE06's gap was 0.9 to 2.2 eV wider than the measured one.", "The remaining notes are on the crystal's structure and ground state.", "r²SCAN+U can choose the wrong magnetic order, or give one to a crystal that really has none.", "A U can give moments to a compound with one d electron that really has none, as it does the metal SrVO₃, and VO₂, whose ions really pair."], "caution": "Some of these results are doubtful; see the notes after them.", "values": {"refractive_index_at_long_wavelengths": 2.42, "electronic_permittivity": 5.86, "refractive_index_at_589_nm": 2.75, "refractive_index_at_589_nm_by_polarisation": {"along a": 2.71, "along b": 2.38, "along c": 3.11}, "birefringence_at_long_wavelengths": 0.445, "birefringence_at_589_nm": 0.734, "abbe_number": null, "onset_of_direct_absorption_at_1_per_μm_eV": 2.08, "onset_above_band_gap_eV": 0.21, "onset_of_direct_absorption_at_10_per_μm_eV": 3.04, "direct_absorption_at_589_nm_per_μm": 1.4, "efficiency_of_an_ideal_solar_cell_0.5_μm_thick_by_direct_absorption_percent": 18.8}, "structure": {"cell": {"a": 8.626, "b": 10.373, "c": 7.29}, "sites": [["V", "8n", 0, 0.204, 0.2284], ["V", "8o", 0.3174, 0, 0.2557], ["O", "4g", 0.3007, 0, 0], ["O", "4h", 0.3465, 0, 0.5], ["O", "4i", 0, 0.1622, 0], ["O", "8n", 0, 0.3733, 0.2431], ["O", "16r", 0.1633, 0.1341, 0.2994]], "relaxed_in": "r²SCAN+U (U = 1 eV on V)", "starting_structure": "a calculated one from the Open Quantum Materials Database"}, "ground_state": {"method": "r²SCAN+U", "program": "dft", "energy_above_hull_meV_per_atom": 77, "magnetic_order": "ferromagnetic", "kind_of_order_is_decided_in_this_method": false}, "notes_on_the_results": {"notes": ["Every transition is moved up by 1.27 eV, which makes the least direct gap 1.87 eV, as in HSE06. That is also its band gap.", "The transition across r²SCAN+U's least direct gap, at Γ, is forbidden or nearly so: its Kane energy 2|p|²/m is under 0.01 eV. The first transition at that point whose mean Kane energy is 1 eV or more lies 1.36 eV higher.", "Some polarisation reaches 1 per μm at 2.04 eV, and at 2.32 eV all of them do, a spread of 0.28 eV. By axis, it is first reached at 2.11 eV along a, 2.32 eV along b and 2.04 eV along c.", "Up to 9 eV, the mean ε₂, smoothed by 0.1 eV, has peaks of 1.3 at 2.5 eV, 3.6 at 3.2 eV, 5.5 at 4.0 eV and 7.6 at 5.2 eV.", "Light of 589 nm lies above the direct gap, so the index there is the real part of a complex one, which we haven't tested and which can change fast with the wavelength. The mean index rises by 0.0155 from 656 to 486 nm, for an Abbe number of 112.6, which doesn't count, since the crystal absorbs at or near those wavelengths.", "Sunlight (AM1.5G) offers 17.7 mA/cm² above the band gap of 1.87 eV, of which a film 500 nm thick on a mirror, with no reflection at its front, absorbs 13.1. With only the radiative loss of a perfect absorber with that gap, a film's efficiency would be 18.8%. That is as uncertain as the absorption near the edge.", "The shift exceeds the gap that it corrects, so the strength of the absorption near the edge is uncertain. Where that absorption is strong, the index is uncertain too, even at long wavelengths. In a magnet one shift for all transitions is crude, and those within an ion's own shell, which colour many such crystals, are missing.", "The remaining notes are on the crystal's structure and ground state.", "Another structure of this formula, a measured one (COD 1528207) in space group Pnma, lies 67 meV per atom below the crystal.", "The magnetic order is undecided, since the lowest states are too close to rank with confidence.", "The gap depends on the order: in r²SCAN+U and on the same k-points, another state, with opposed spins and no net moment, has a gap that is 0.24 eV wider."]}, "run_times": {"this_property": ["HSE06 single point with band energies (26 atoms, 3×3×3 k-mesh, bands at 5 k-points, spin-polarised): 78 s on 16 vCPUs (Intel Xeon).", "r²SCAN+U single point with independent-particle optics (26 atoms, 160 k-points, 80-point k-mesh for the optics, 221 bands, k·p interpolation between the k-points, spin-polarised): 72 s on 16 vCPUs (AMD EPYC).", "r²SCAN+U single point with independent-particle optics (26 atoms, 160 k-points, 1 k-point for the optics, 73 empty bands, spin-polarised): 30 s on 16 vCPUs (AMD EPYC).", "Together these used 48 vCPU-minutes."]}}